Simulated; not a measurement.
{"material": "Ruddlesden–Popper Sr₅Ti₄O₁₃ with 1 Ba for Sr in 2 formula units, stress-free", "wanted": "its permittivity, soft modes and gap, as a capacitor's dielectric", "series": ["Ruddlesden–Popper Sr₅Ti₄O₁₃ with n times 1 Ba for Sr, in the lowest arrangement found, stress-free: the share changes", "Ruddlesden–Popper Sr₅Ti₄O₁₃ with 1 M for Sr in 2 formula units, stress-free: M changes"], "method": "Plane-wave PAW DFT in VASP 6.6.1 (a patched build, r10), at 0 K and without spin, in a neutral periodic cell, Sr₉BaTi₈O₂₆. It has a cutoff of 600 eV, mostly the GW potentials, a correction for Pulay stress, and 16 k-points, moved a quarter of a step off Γ. The learned potential PET-MAD relaxed all 3 distinct arrangements of the added and missing atoms. It then searched for distortions from 40 shaken starts, and PBEsol relaxed its lowest 3 minima and went on from the lowest. Each functional relaxed the atoms and the lattice itself, and went on downhill wherever a vibration at Γ was unstable, alone or with a strain, whose stiffness was taken from the learned potential. So only distortions with this cell's period were tried. Force constants are by central differences: along all 129 directions in PBEsol, and along the soft and polar ones (30 in r²SCAN+rVV10 and 30 in the LDA) in the others, with PBEsol's between the rest. Optical permittivities and Born charges are by perturbation theory, which VASP doesn't have for meta-GGAs. So each permittivity that is labelled r²SCAN+rVV10 has that functional's structure and forces, but PBEsol's optical part and Born charges on that structure. For fields of 1 MV/cm, the atoms are relaxed at fixed strain under the field's forces on their zero-field Born charges, with the symmetry that the field leaves. Gaps are on a finer mesh through Γ. A hybrid's is for the r²SCAN+rVV10 structure, as PBEsol's gap there plus the hybrid's change from it on a coarse mesh. The dielectric-dependent hybrid is PBE0 with its share of exact exchange set to 1 over PBEsol's mean optical permittivity there.", "definitions": "Permittivities are relative and at fixed strain, for one domain with classical ions at 0 K, and have no part from moving walls, hopping defects or carriers. a, b and c are the conventional axes of the ideal Ruddlesden–Popper structure, as this cell deforms them. Where it shears them, values along a, b and c are along the three perpendicular directions that lie nearest to them. A mean is a third of the trace. A numerical range is for every force constant being 0.1 eV/Å² stiffer or softer, and a permittivity is given as over a value where a direction that carries a dipole is too flat to resolve. The permittivity between two fields is the change in electric displacement over the change in field, each applied to the relaxed cell. An axis's soft mode is the lowest transverse vibration that gives at least a tenth of the ions' permittivity along it, or else the one that gives most. Where several give about a tenth, a slight change in the forces can change which that is. A negative frequency is an imaginary one. A polar distortion is one that allows a polarisation which the ions on their ideal sites wouldn't, and may be only a dopant's off-centring. Shifts are from the nearest ideal sites, less the anions' mean shift. Their polarisation has no part from the electrons, and includes that of the atoms that move around a dopant or vacancy, which isn't ferroelectricity. Space groups hold within 0.012 Å, and coordinations are Hoppe's effective ones. A cell's framework is the bonds of the cations on Ti's sites, up to 1.3 times each one's mean length. The cell counts as its phase while it keeps most of the ideal framework's bonds, gains few others, and keeps roughly its shape, so it may be tilted, distorted, or rebuilt around a dopant.", "known_errors": ["Against measurements, where the first method is judged by marks that were set beforehand. In these checks alone, a cell with any polar distortion counts as having a 1/ε of 0, since none of the measured crystals is ferroelectric.", "1/ε of titanates and KTaO₃ at room temperature, in r²SCAN+rVV10, PBEsol and the LDA: 5 values are off by a mean 46%, 61% and 32%, or with signs −43%, −61% and −12% (mark 20%). That misses. Scored again afterwards, with each polar cell's own permittivity: 5 values are off by a mean 36%, 42% and 32%, or with signs −33%, −41% and −12%.", "1/ε of rutile, titanates and BaZrO₃ under 50 K, in r²SCAN+rVV10, PBEsol and the LDA: 6 values are off by a mean 32%, 49% and 31%, or with signs −27%, −49% and −2.7% (mark 20%). That misses.", "1/ε between undoped oxides or their axes, in r²SCAN+rVV10, PBEsol and the LDA: 20 changes are off by 23%, 24% and 26% of their mean size (mark 50%); the sign is right in 20, 20 and 20 of 20 (mark 80%). That passes. Scored again afterwards, with each polar cell's own permittivity: 20 changes are off by 24%, 26% and 26% of their mean size; the sign is right in 20, 19 and 20 of 20.", "1/ε with doping or alloying, in rutile, perovskites and MgO, where Al in rutile has only a sign, in r²SCAN+rVV10, PBEsol and the LDA: 7 changes are off by 132%, 122% and 136% of their mean size (mark 50%); the sign is right in 8, 5 and 7 of 10 (mark 80%). That misses. Scored again afterwards, with each polar cell's own permittivity: 7 changes are off by 62%, 72% and 63% of their mean size; the sign is right in 8, 6 and 7 of 10.", "Whether a crystal, alloy or strained film is ferroelectric when cold, in r²SCAN+rVV10, PBEsol and the LDA: it's right in 17, 15 and 17 of 19 (mark 80%). That passes.", "SrTiO₃'s permittivity between ±1 MV/cm at room temperature, from a fit that is probably extrapolated, and which of two directions in rutile a field lowers more, in r²SCAN+rVV10, PBEsol and the LDA: 1 value is off by 39%, 54% and 17%, or with signs 39%, 54% and 17% (mark 30%); the sign is right in 1, 1 and 1 of 1 (mark 100%). That misses.", "Undoped oxides' soft modes at room temperature, in r²SCAN+rVV10, PBEsol and the LDA: 11 values are off by a mean 17%, 27% and 15%, or with signs −14%, −27% and −9% (mark 15%). That misses.", "Undoped oxides' lattice constants at room temperature, in r²SCAN+rVV10, PBEsol and the LDA: 12 values are off by a mean 0.2%, 0.3% and 1.2%, or with signs −0.2%, −0.3% and −1.2% (mark 0.5%). That passes.", "Undoped oxides' optical permittivity, which for the first method is PBEsol's on its structure, in r²SCAN+rVV10, PBEsol and the LDA: 7 values are off by a mean 15%, 16% and 15%, or with signs 15%, 16% and 15% (mark 10%). That misses.", "Undoped oxides' gaps, mostly optical ones, in HSE06, the dielectric-dependent hybrid, r²SCAN+rVV10, PBEsol and the LDA: 18 values are off by a mean 8%, 6%, 29%, 42% and 40%, or with signs −2.6%, 3.0%, −29%, −42% and −40% (mark 10%); 11 changes are off by 38%, 20%, 38%, 48% and 43% of their mean size (mark 50%); the sign is right in 10, 11, 10, 9 and 10 of 11 (mark 80%). That passes.", "A ferroelectric cell's permittivity is that of one frozen domain. So a dopant or strain that makes it more polar can lower it here, and yet raise it at room temperature, by bringing the Curie point nearer. No such permittivity has a check against measurements.", "A finer k-mesh moved a soft mode's force constant by up to 0.1 eV/Å² in rutile, anatase and SrTiO₃, which is about 3% of a permittivity of 100, and 30% of one of 1,000. Equivalent axes can differ by as much. Four cases were repeated whole on finer meshes, which moved their gaps by under 1%.", "In the first 63 repeats in Quantum ESPRESSO, with other potentials, PBEsol's 1/ε differed by a median 3%. Soft crystals differed more: KTaO₃'s permittivity was about 330 here and 2,500 there, and BaO's 109 and 75.", "A doped cell is one arrangement, and not an average over them. So the arrangement, and the cell's shape, can decide the sign of a change, and of a trend with the share.", "The learned potential slightly favours polar forms. Of the first 135 cells that were searched again from another seed, two ended lower, by 1 and 4 meV per formula unit. "], "doubts": ["Some of these results are doubtful; see the notes after them."], "static_permittivity_along_a_b_c": {"PBEsol": [493, 434, 52.6], "LDA": [422, 447, 45.8]}, "mean_static_permittivity": {"PBEsol": 327, "LDA": 305}, "principal_static_permittivities": {"PBEsol": [52.6, 340, 590], "LDA": [45.8, 400, 469]}, "optical_permittivity_along_a_b_c": {"PBEsol": [5.87, 5.86, 5.68], "LDA": [5.92, 5.92, 5.72]}, "along a (the most polarisable axis in PBEsol)": {"static_permittivity's_numerical_range": {"PBEsol": [393, 690], "LDA": [342, 580]}, "permittivity_between_fields_of_±1_MV_per_cm": {"PBEsol": 201, "LDA": 161}, "polarisation_gained_in_each_field_uC_per_cm2": {"PBEsol": [23.02, 12.46], "LDA": [14.13, 14.13]}, "energy_stored_in_each_field_J_per_cm3": {"PBEsol": [4.51, 4.55], "LDA": [5.23, 5.23]}}, "its_share_of_the_ions'_permittivity": {"PBEsol": [0.47, 0.33, 0.14], "LDA": [0.12, 0.47, 0.14]}, "the_cell's_lowest_and_highest_optical_vibration_per_cm": {"PBEsol": [36, 814]}, "gap_eV": {"PBEsol": 1.79, "LDA": 1.79, "HSE06": 3.28, "dielectric-dependent hybrid": 3.29}, "dielectric-dependent_hybrid's_share_of_exact_exchange": 0.171, "space_group": {"r²SCAN+rVV10": "Amm2, barely polar", "PBEsol": "P1, with a polar distortion", "LDA": "C2, barely polar"}, "a_b_c_A": {"PBEsol": [3.9, 3.901, 35.864], "LDA": [3.862, 3.863, 35.556]}, "angles_deg": {"PBEsol": [90.0, 90.0, 90.0], "LDA": [90.0, 90.0, 90.0]}, "volume_per_formula_unit_A3": {"PBEsol": 272.78, "LDA": 265.18}, "mean_polar_shift_of_Ti_along_a_b_c_A": {"PBEsol": [-0.024, 0.026, -0.002], "LDA": [0.0, 0.0, -0.001]}, "polarisation_of_the_ions'_shifts_by_formal_charges_uC_per_cm2": {"PBEsol": 4.9, "LDA": 0.4}, "mean_angle_at_the_anions_that_join_octahedra_deg": {"PBEsol": 176.5, "LDA": 176.7}, "changes": {"from": "Ruddlesden–Popper Sr₅Ti₄O₁₃, stress-free", "1000 over the mean static permittivity": {"PBEsol": 2.0, "LDA": -1.5, "methods_agree_on_the_sign": "no", "note": "In r²SCAN+rVV10 this change is only an estimate, since a direction in this cell is too flat to resolve. With a force constant of 0.02 eV/Å² there, 1000 over that cell's permittivity is 0.3, but it could be from 0 to 1.0."}, "the permittivity between fields of ±1 MV/cm along the most polarisable axis": {"PBEsol": 10.0, "LDA": 11.0, "methods_agree_on_the_sign": "yes"}, "the gap, in eV": {"PBEsol": -0.05, "LDA": -0.05, "HSE06": -0.1, "dielectric-dependent hybrid": -0.1, "methods_agree_on_the_sign": "yes"}}, "notes_on_the_results": {"doubts": ["In r²SCAN+rVV10, PBEsol and the LDA a vibration that carries a dipole is so soft that the static permittivity along a (the most polarisable axis in PBEsol) is uncertain by more than 20%.", "The functionals differ more than twofold on the static permittivity along a (the most polarisable axis in PBEsol).", "The cell has a polar distortion in PBEsol but not in r²SCAN+rVV10 and the LDA, so their static permittivities may lie on opposite sides of a polar instability.", "In PBEsol a field of 1 MV/cm seems to switch the cell to another polarisation or form, which may even lie slightly lower, so the permittivity between the fields includes that jump, and may not be reversible.", "In PBEsol the cell is polar, so its permittivity may be a frozen ferroelectric's, and far from that at room temperature.", "In r²SCAN+rVV10 a vibration is so flat that the space group, and the directions of any tilts or polarisation, aren't settled."]}, "run_times": ["a search with the learned potential PET-MAD (44 atoms): 572 s on 16 vCPUs (AMD EPYC).", "PBEsol relaxation in VASP, 4 runs (44 atoms): 920 to 1,354 s each on 32 vCPUs (AMD EPYC, Intel Xeon).", "PBEsol forces on displaced atoms in VASP, 43 runs (44 atoms): 1,070 to 3,680 s each on 32 vCPUs (AMD EPYC, Intel Xeon).", "r²SCAN+rVV10 relaxation in VASP, 2 runs (44 atoms): 5,348 to 6,442 s each on 32 vCPUs (AMD EPYC, Intel Xeon).", "PBEsol permittivity and Born charges by perturbation theory in VASP, 2 runs (44 atoms): 6,301 to 7,041 s each on 32 vCPUs (Intel Xeon).", "r²SCAN+rVV10 forces on displaced atoms in VASP, 16 runs (44 atoms): 894 to 1,989 s each on 32 vCPUs (AMD EPYC, Intel Xeon).", "r²SCAN+rVV10 relaxation under constant forces in VASP, 3 runs (44 atoms): 2,592 to 2,982 s each on 32 vCPUs (Intel Xeon).", "r²SCAN+rVV10 levels on a fine mesh in VASP (44 atoms): 886 s on 32 vCPUs (AMD EPYC).", "PBEsol relaxation under constant forces in VASP, 6 runs (44 atoms): 965 to 1,556 s each on 32 vCPUs (AMD EPYC, Intel Xeon).", "PBEsol levels on a fine mesh in VASP, 2 runs (44 atoms): 336 to 766 s each on 32 vCPUs (AMD EPYC, Intel Xeon).", "LDA relaxation in VASP, 2 runs (44 atoms): 1,372 to 1,840 s each on 32 vCPUs (AMD EPYC).", "LDA forces on displaced atoms in VASP, 9 runs (44 atoms): 1,356 to 1,883 s each on 32 vCPUs (AMD EPYC, Intel Xeon).", "LDA permittivity and Born charges by perturbation theory in VASP (44 atoms): 5,538 s on 32 vCPUs (AMD EPYC).", "LDA relaxation under constant forces in VASP (44 atoms): 1,123 s on 32 vCPUs (Intel Xeon).", "LDA levels on a fine mesh in VASP (44 atoms): 607 s on 32 vCPUs (AMD EPYC).", "HSE06 single point in VASP (44 atoms): 2,872 s on 32 vCPUs (Intel Xeon).", "dielectric-dependent hybrid single point in VASP (44 atoms): 2,351 s on 32 vCPUs (Intel Xeon)."]}